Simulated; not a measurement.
{"formula": "C8H8Br2N4O2Re", "space_group": "C2/c", "property": "Bader charges", "method": {"name": "r²SCAN+rVV10, with Bader's analysis of the density", "program": "our DFT code", "known_error": "In our tests on over 100 crystals, our DFT code's and VASP's mean charges of an element differed by 0.01 e in the median, and by about 0.3 e at most, in perchlorates, where our DFT code's match a calculation with all the electrons."}, "notes": ["Sites are numbered by element in the order of the structure's list, and are given only where an element's atoms differ by 0.05 e or more.", "A Bader charge is not an oxidation state: in a salt it's usually smaller, and in an alloy it also counts how the atoms share the space.", "Our own script averages the atoms' charges, and gives any maximum of the density on a bond between two like atoms of a non-metal or metalloid to those atoms.", "The values leave out spin–orbit coupling.", "The remaining notes are on the crystal's structure and ground state.", "Without a U, the gap in r²SCAN+rVV10 of a compound with moments on an open d shell can be several times too narrow.", "The magnetic orders were compared without spin–orbit coupling, which is strong on Re, and can change which is lowest.", "r²SCAN+rVV10 can choose the wrong magnetic order, or give one to a crystal that really has none."], "caution": "The crystal's structure or ground state is in some doubt; see the notes after the results.", "structure": {"cell": {"a": 7.303, "b": 13.944, "c": 12.511, "beta": 88.79}, "sites": [["Re", "4e", 0, 0.1335, 0.25], ["C", "8f", 0.0912, 0.3357, 0.3663], ["C", "8f", 0.1281, 0.0296, 0.3126], ["C", "8f", 0.1753, 0.2604, 0.6439], ["C", "8f", 0.2326, 0.3803, 0.4156], ["O", "8f", 0.2, 0.0371, 0.8481], ["N", "8f", 0.1217, 0.1817, 0.5919], ["N", "8f", 0.1506, 0.2477, 0.3289], ["H", "8f", -0.0039, 0.172, 0.5602], ["H", "8f", 0.047, 0.36, 0.1443], ["H", "8f", 0.0876, 0.3212, 0.6591], ["H", "8f", 0.2425, 0.4498, 0.4529], ["Br", "8f", 0.2298, 0.1483, 0.0967]], "relaxed_in": "r²SCAN+rVV10", "starting_structure": "a measured one from the Crystallography Open Database"}, "values": {"mean_charges_e": {"Re": 1.57, "C": 0.68, "O": -1.22, "N": -1.34, "H": 0.23, "Br": -0.52}, "charges_of_unlike_sites_e": {"C1": 0.42, "C2": 0.85, "C3": 1.09, "C4": 0.37, "H1": 0.5, "H2": 0.13, "H3": 0.14, "H4": 0.14}, "mean_basin_volumes_Å3": {"Re": 13.9, "C": 10.3, "O": 20.2, "N": 13.2, "H": 5.2, "Br": 36.5}}, "ground_state": {"method": "r²SCAN+rVV10", "program": "our DFT code", "energy_above_hull_meV_per_atom": 230, "magnetic_order": "ferromagnetic", "kind_of_order_is_decided_in_this_method": false}, "notes_on_the_results": {"notes": ["The basins leave out 5% of the cell, where the density is under 0.001 electrons per bohr³.", "The remaining notes are on the crystal's structure and ground state.", "The magnetic order is undecided, since the lowest states are too close to rank with confidence. The spins lie 7.3 Å or more apart and hardly couple, so they would be paramagnetic at all but the lowest temperatures.", "The gap depends on the order: in r²SCAN+rVV10 and on the same k-points, another state, with opposed spins and no net moment, has a gap that is 0.09 eV wider."]}, "run_times": {"this_property": ["Our DFT code, r²SCAN+rVV10 single point with Bader charges (50 atoms, 80 k-points, spin-polarised): 91 s on 16 vCPUs (AMD EPYC)."]}}